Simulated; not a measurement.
{"formula": "Cs3LaSb2O6", "space_group": "P-3m1", "property": "Mössbauer parameters", "of": {"nucleus": "121Sb"}, "method": {"name": "r²SCAN", "program": "dft", "known_error": "In our tests its isomer shifts missed 16 measured ones by 0.5 mm/s on average, and its quadrupole couplings missed 83 measured ones of various elements, three of them Sb's, by 10% in the median."}, "notes": ["The parameters are for atoms at rest. Velocities are for the γ ray of 37.13 keV. The coupling is eQVzz, for the ground level's tabulated quadrupole moment Q of −543 mb (Stone, IAEA, INDC(NDS)-0833, 2021).", "The isomer shift is against InSb, from the density at the nucleus by a straight line that is fitted to the measured shifts of 16 sites. In our tests that line put InSb itself at +0.47 mm/s, and not at zero. How well it ranks similar crystals hasn't been tested.", "Spin–orbit coupling is left out, which can move the gradients at and beside Sb. In our tests it moved some heavy elements' by next to nothing, and Bi's in Bi₂Se₃ by over half.", "The remaining notes are on the crystal's structure and ground state.", "The gap in r²SCAN is typically 20 to 30% too narrow, by our tests."], "values": {"sites": {"Sb": {"isomer_shift_mm_per_s": 0.5, "quadrupole_coupling_mm_per_s": 12.79, "Vzz_1e21_V_per_m2": -29.2, "asymmetry": 0, "Vzz_axis": "along c"}}}, "structure": {"cell": {"a": 6.403, "c": 7.954}, "sites": [["Cs", "1a", 0, 0, 0], ["Cs", "2d", "1/3", "2/3", 0.3327], ["La", "1b", 0, 0, 0.5], ["Sb", "2d", "1/3", "2/3", 0.7914], ["O", "6i", 0.1784, 0.8216, 0.6772]], "relaxed_in": "r²SCAN", "starting_structure": "a calculated one from the Alexandria database"}, "ground_state": {"method": "r²SCAN", "program": "dft", "energy_above_hull_meV_per_atom": 0, "magnetic_order": "none"}, "notes_on_the_results": {"notes": ["By Löwdin's projections, Sb's valence shell holds 1.45 s and 2.13 p electrons, of which the p orbital along the axis of Vzz holds 0.97 electrons, and the two across it 0.58 each on average. These counts move charge from anions to cations, so they compare only between sites with like neighbours, and to about 0.03 electron. In our tests such counts followed large changes of a gradient, but not always those of about 10%. In a few test crystals an s electron was worth about −19 mm/s of shift, and a p electron +1."]}, "run_times": {"this_property": ["r²SCAN single point with electric field gradients (12 atoms, 144 k-points): 25 s on 4 vCPUs (Intel Xeon).", "r²SCAN single point (12 atoms, 144 k-points): 17 s on 4 vCPUs (Intel Xeon).", "Together these used 2.8 vCPU-minutes."]}}